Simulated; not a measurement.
{"formula": "NaPb2IrO6", "space_group": "R3", "property": "orbital make-up of the electronic states", "method": {"name": "r²SCAN, with Löwdin's projections of the states", "program": "our DFT code", "known_error": "In our tests on 61 crystals, our DFT code and VASP agreed within 0.05 eV on a centre and 1 point on a share nine times in ten, but another choice of orbitals often changes a share by 10 to 60% of itself, and typically moves a centre by 0.1 eV, or by 0.3 for an early metal's d and 0.7 for a metal's p."}, "notes": ["Our DFT code projects the states on free atoms' orbitals, made orthogonal by Löwdin's method, and our own script averages over energy, so counts and shares are approximate.", "A shell's centre is the mean energy of the middle 80% of its filled states, over all its element's atoms, and its marks are the means around their 10% and 90% points. Its count includes its share of the bonds, so a formally empty shell has one too.", "What a shell has below the lowest energy that is counted, as in the 2s bands of N, O and F, is left out, so its count can be short.", "Energies are from the Fermi level, and states are counted down to −12 eV, or −17 for Pb 6s. A shell may have gaps between its marks, so its centre is a mean and needn't be a level. Weight in a distant band can pull a mark far out, and the centre too.", "Densities of states are of both spins, and are converged to about 5%, except beside narrow peaks and in dips. Those at the Fermi level are averaged over about 0.1 eV, so beside a steep edge they take in its tail.", "The rest of the states lies in shells that aren't named, such as most elements' outer s, or in no orbital, as between the atoms. Most metals' empty p shells aren't projected on, so their neighbours' counts and shares take in part of that weight.", "These states are calculated without spin–orbit coupling, which would split Ir 5d and Pb 6p.", "The remaining notes are on the crystal's structure and ground state.", "Without a U, r²SCAN can turn an insulating oxide or halide with moments into a metal.", "The magnetic orders were compared without spin–orbit coupling, which is strong on Ir, and can change which is lowest.", "r²SCAN can give a metal moments that are too large, or that the real one lacks, and can choose the wrong order."], "values": {"filled_shells": {"Pb 6s": {"electrons_per_atom": 1.6, "centre_eV": -6.64, "lower_mark_eV": -8.7, "upper_mark_eV": -1.1}, "Pb 6p": {"electrons_per_atom": 0.9, "centre_eV": -4.17, "lower_mark_eV": -6.7, "upper_mark_eV": -1.5}, "Ir 5d": {"electrons_per_atom": 6.2, "centre_eV": -4.65, "lower_mark_eV": -7.1, "upper_mark_eV": -0.6}, "O 2p": {"electrons_per_atom": 4.9, "centre_eV": -3.66, "lower_mark_eV": -6.8, "upper_mark_eV": -1.5}}, "states_at_the_fermi_level_per_eV_per_atom": 0.23, "mean_states_per_eV_per_atom_in_ranges_from_the_fermi_level": {"−1.5 to 0 eV": 0.32, "−0.3 to 0 eV": 0.24, "0 to 0.3 eV": 0.28, "0 to 1.5 eV": 0.27}, "shares_at_the_fermi_level_percent": {"O 2p": 44, "Ir 5d": 44, "Pb 6s": 5, "Pb 6p": 5, "the rest": 2}, "states_at_the_fermi_level_per_eV_per_atom_of_its_element": {"Pb 6s": 0.057, "Pb 6p": 0.056, "Ir 5d": 0.99, "O 2p": 0.17}}, "structure": {"cell": {"a": 5.673, "c": 14.799}, "sites": [["Na", "3a", 0, 0, 0], ["Pb", "3a", 0, 0, 0.2151], ["Pb", "3a", 0, 0, 0.7314], ["Ir", "3a", 0, 0, 0.5153], ["O", "9b", 0.0228, 0.7412, 0.5957], ["O", "9b", 0.0783, 0.3528, 0.1118]], "relaxed_in": "r²SCAN", "starting_structure": "a calculated one from the Alexandria database"}, "ground_state": {"method": "r²SCAN", "program": "our DFT code", "energy_above_hull_meV_per_atom": 38, "magnetic_order": "antiferromagnetic"}, "notes_on_the_results": {"notes": ["Within 1.5 eV of the Fermi level the density of states, per eV and atom and averaged over about 0.1 eV, is highest (0.52) at −0.70 eV. It stays above half of that from −1.08 to −0.12 eV. Within 1.5 eV of the Fermi level it is lowest (0.007) at the upper end of that range.", "The remaining notes are on the crystal's structure and ground state.", "Another structure of this formula, one built by analogy with a form of NaSr₂IrO₆, in space group P2_1/c, lies 14 meV per atom below the crystal.", "Spin–orbit coupling takes the ground state's density of states at the Fermi level from 0.23 to 0.37 per eV per atom.", "Spin–orbit coupling takes the ground state's largest spin moment from 0.60 to 0.33 μB."]}, "run_times": {"this_property": ["Our DFT code, r²SCAN single point with density of states (20 atoms, 8×8×8 k-mesh, 14×14×14 k-mesh for the density of states, spin-polarised): 6.2 min on 16 vCPUs (Intel Xeon)."]}}